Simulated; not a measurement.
{"material": "amorphous Y₀.₈Ga₀.₂O₁.₅ on monolayer MoS₂", "family": "amorphous insulators on monolayer channels", "design": {"channel": "MoS2", "host": "Y", "guest": "Ga", "share": 0.2, "nitrogen": 0}, "what": "one periodic stack of amorphous Y₀.₈Ga₀.₂O₁.₅ and monolayer MoS₂, with two interfaces", "formula": "Ga9Mo12Y37H8O73S24", "method": "A stack is periodic, with one perfect trigonal prismatic sheet of 12 formula units between the two faces of a film of the insulator. The film was melted and quenched alone by the learned potential PET-MAD, with every mass set to 25 u, and four hydrogens on each face, which extra anions balance (two H₂O in an oxide). Restraints kept it within 21 Å, the anions apart, and each hydrogen on an anion near its face. That potential, with D3's dispersion, laid the sheet on the film and set the stack's height. Then r²SCAN+rVV10 relaxed its atoms for up to about eight steps at Γ, and r²SCAN at one other k-point lined up the sheet and the film's middle by the potentials at their atoms. The insulator's edges are medians over 6 cells of the glass alone, which PET-MAD quenched and r²SCAN relaxed. They are from PBE0 with 1/ε∞ of exact exchange, in one snapshot of PET-MAD's zero-point and 300 K vibrations. The sheet is cut from the 2H crystal, as r²SCAN+rVV10 relaxes that. Its edges are the free sheet's in HSE06, each moved as spin–orbit coupling moves r²SCAN's. The code is our DFT code, but for the crystal, the spin–orbit shifts and the glass's ε∞, which are VASP's.", "check_against_measurements": {"summary": "This method failed its check, against 20 barriers for holes by photoemission on MoS₂ and WS₂ of one or more layers. A change of insulator was 1.31 eV off (root mean square), where 0.5 was allowed and predicting no change gives 1.28. The values were 1.0 eV off, and the worst, one each of TiO₂ and ZnO, 2.5 eV. Three changes of channel on silica were 0.95 eV off, against 0.57. Six conduction edges by internal photoemission were from 0.4 eV too low to 1.4 eV too high. These figures are from before hydrogen was tethered to the anions in the melt. The channel's gap, which the barrier for electrons subtracts, is unchecked, as are the density, the permittivity and the bonds.", "properties": {}}, "caveats": ["The barriers rest on the dipoles of the film's faces, which the potential and the assumed amount of hydrogen set, and the standard errors leave that out. The potential feels no long-range field, and nothing keeps a film unpolarised. So a stack's barriers are for the film's middle, between faces whose own can differ by 2 eV. An insulator that is grown on a sheet may meet it quite differently, and its screening of the sheet's gap isn't included.", "A stack has a gap if r²SCAN gives it over 0.3 eV at its one k-point. The others are averaged in, and the mean is unsound if they are the majority.", "By our own rule, a cell is partly crystallised if its cations' strongest Bragg peak is over half a perfect crystal's. Glassy ones have 0.15 to 0.4 of it, and some lie between.", "The hybrid's gaps of these glasses can miss those of real films by about 2 eV either way. Silica's is 9.9 eV against a measured 8.9 (Afanas'ev and Stesmans, 2000).", "The quick quench leaves defects in some films, such as molecules of water, or silicon with under four anions."], "this_stack": {"electron_barrier_ev": 3.155, "hole_barrier_ev": 0.29, "r2scan_gap_at_one_k_point_ev": 1.249}, "mean_of_all_stacks": {"electron_barrier_ev": 3.084, "hole_barrier_ev": 0.362, "percent_with_a_gap": 100.0}, "partly_crystallised": false, "strongest_bragg_peak_of_the_cations": 0.319, "closest_pair_across_without_hydrogen": {"atoms": "S–O", "angstrom": 2.8}, "hydrogens_on_no_anion": 0, "oxygens_with_two_or_more_hydrogens": 0, "quench_ps": 14.7, "structure_from_learned_potential": {"lattice_angstrom": [[11.0, 0.0, 0.0], [-5.5, 9.526, 0.0], [0.0, 0.0, 24.117]], "sites_fractional": [["Mo", 0.1634, 0.6651, 0.0681], ["S", 0.8338, 0.3342, 0.0034], ["S", 0.8307, 0.334, 0.1325], ["Mo", 0.3314, 0.9987, 0.0668], ["S", 0.9973, 0.6652, 0.0036], ["S", 0.9979, 0.6657, 0.1329], ["Mo", 0.1647, 0.1663, 0.0689], ["S", 0.831, 0.8318, 0.0043], ["S", 0.8324, 0.8323, 0.134], ["Mo", 0.3314, 0.4995, 0.0685], ["S", 0.9949, 0.1631, 0.0061], ["S", 0.9978, 0.1658, 0.1342], ["Mo", 0.4988, 0.8334, 0.068], ["S", 0.1631, 0.4976, 0.0049], ["S", 0.1654, 0.5002, 0.1333], ["Mo", 0.4986, 0.3331, 0.0676], ["S", 0.1635, 0.0002, 0.004], ["S", 0.1664, 0.9996, 0.1318], ["Mo", 0.6656, 0.6662, 0.0692], ["S", 0.3309, 0.3333, 0.0038], ["S", 0.3325, 0.3338, 0.1327], ["Mo", 0.8318, 0.9973, 0.0693], ["S", 0.4991, 0.666, 0.0044], ["S", 0.497, 0.6678, 0.1329], ["Mo", 0.6674, 0.1672, 0.0671], ["S", 0.3313, 0.8305, 0.003], ["S", 0.3298, 0.8325, 0.1317], ["Mo", 0.8319, 0.4996, 0.0682], ["S", 0.4991, 0.1664, 0.0027], ["S", 0.5, 0.165, 0.1302], ["Mo", 0.9976, 0.8317, 0.0684], ["S", 0.6658, 0.501, 0.0039], ["S", 0.6647, 0.4979, 0.133], ["Mo", 0.9969, 0.332, 0.0693], ["S", 0.667, 0.9986, 0.0036], ["S", 0.6673, 0.0017, 0.1321], ["O", 0.7765, 0.6714, 0.5362], ["O", 0.507, 0.9265, 0.2444], ["Y", 0.6177, 0.4859, 0.4806], ["O", 0.5071, 0.7329, 0.3358], ["O", 0.1128, 0.5748, 0.4045], ["Ga", 0.7346, 0.3604, 0.2956], ["O", 0.7992, 0.9216, 0.6386], ["Y", 0.052, 0.4157, 0.6194], ["Y", 0.0047, 0.4191, 0.4772], ["O", 0.589, 0.0971, 0.7394], ["O", 0.2322, 0.2238, 0.5664], ["Y", 0.4094, 0.0335, 0.306], ["Y", 0.7404, 0.0293, 0.2752], ["O", 0.4976, 0.2736, 0.4432], ["Y", 0.1137, 0.1973, 0.4938], ["O", 0.0205, 0.7375, 0.4739], ["Y", 0.9036, 0.5804, 0.392], ["O", 0.5695, 0.3308, 0.5536], ["O", 0.0546, 0.6251, 0.8058], ["O", 0.3965, 0.689, 0.6149], ["O", 0.8275, 0.2024, 0.8145], ["O", 0.5913, 0.8557, 0.5447], ["Y", 0.0358, 0.9814, 0.3221], ["Y", 0.7559, 0.0577, 0.6924], ["O", 0.3605, 0.0604, 0.6015], ["O", 0.0488, 0.7934, 0.354], ["Y", 0.231, 0.8088, 0.4372], ["Y", 0.3925, 0.1055, 0.6945], ["Ga", 0.4667, 0.9028, 0.7597], ["O", 0.3706, 0.8944, 0.6842], ["O", 0.2618, 0.1459, 0.3428], ["O", 0.3056, 0.7984, 0.3228], ["O", 0.4822, 0.539, 0.5367], ["O", 0.1083, 0.588, 0.2613], ["O", 0.1007, 0.288, 0.8949], ["Y", 0.889, 0.8364, 0.4662], ["O", 0.0528, 0.8597, 0.7597], ["O", 0.9807, 0.2685, 0.5463], ["O", 0.7678, 0.6862, 0.7628], ["O", 0.6202, 0.1082, 0.4898], ["O", 0.3969, 0.2562, 0.7638], ["O", 0.7995, 0.2566, 0.2556], ["Ga", 0.5572, 0.8642, 0.3939], ["O", 0.8129, 0.877, 0.2941], ["O", 0.5909, 0.8412, 0.7282], ["Y", 0.3601, 0.6729, 0.2665], ["O", 0.1197, 0.5693, 0.5452], ["O", 0.5574, 0.3132, 0.6643], ["Y", 0.9072, 0.8529, 0.7004], ["O", 0.5634, 0.2539, 0.3282], ["O", 0.5143, 0.5633, 0.2548], ["O", 0.0791, 0.5495, 0.6909], ["Y", 0.9521, 0.6368, 0.5617], ["O", 0.3275, 0.8626, 0.5218], ["Y", 0.1381, 0.0035, 0.59], ["O", 0.8851, 0.1997, 0.4435], ["O", 0.4751, 0.5474, 0.7846], ["O", 0.1251, 0.3332, 0.7834], ["Y", 0.399, 0.351, 0.3023], ["O", 0.8534, 0.4333, 0.6026], ["Y", 0.1571, 0.757, 0.7206], ["Y", 0.6044, 0.4671, 0.7373], ["Y", 0.6349, 0.772, 0.8075], ["Y", 0.4214, 0.3825, 0.6053], ["O", 0.9462, 0.2612, 0.6864], ["O", 0.5069, 0.8727, 0.8352], ["O", 0.1393, 0.825, 0.8878], ["Y", 0.6716, 0.6661, 0.333], ["Y", 0.3545, 0.6472, 0.5249], ["Y", 0.2716, 0.7401, 0.8484], ["Y", 0.4493, 0.9084, 0.5999], ["O", 0.2281, 0.0678, 0.4755], ["O", 0.2172, 0.4266, 0.4661], ["O", 0.9459, 0.1493, 0.3223], ["O", 0.5622, 0.572, 0.6626], ["O", 0.1619, 0.9082, 0.2603], ["O", 0.2528, 0.4038, 0.6587], ["O", 0.6347, 0.0328, 0.3526], ["Y", 0.6691, 0.2211, 0.4134], ["O", 0.8039, 0.4331, 0.4626], ["O", 0.2459, 0.4489, 0.3059], ["O", 0.3794, 0.1825, 0.2431], ["O", 0.7521, 0.6481, 0.4147], ["O", 0.5197, 0.1705, 0.8514], ["Y", 0.3145, 0.5426, 0.3914], ["Ga", 0.671, 0.2977, 0.6092], ["O", 0.2012, 0.1405, 0.8469], ["Y", 0.0125, 0.3756, 0.3003], ["Ga", 0.1263, 0.7401, 0.2976], ["O", 0.6625, 0.1186, 0.6119], ["O", 0.407, 0.7447, 0.4377], ["O", 0.9494, 0.9961, 0.5299], ["Y", 0.296, 0.3795, 0.8352], ["O", 0.8393, 0.8798, 0.8534], ["O", 0.4727, 0.4789, 0.3754], ["O", 0.7284, 0.9001, 0.4221], ["Ga", 0.6712, 0.2155, 0.7996], ["Y", 0.651, 0.7296, 0.5922], ["O", 0.3116, 0.7053, 0.7624], ["O", 0.0095, 0.0263, 0.4087], ["O", 0.7498, 0.396, 0.7739], ["Y", 0.9603, 0.1075, 0.8347], ["Y", 0.39, 0.6135, 0.6993], ["O", 0.8559, 0.3724, 0.3559], ["Y", 0.9467, 0.7514, 0.8285], ["Y", 0.7725, 0.0707, 0.5329], ["Ga", 0.3297, 0.1069, 0.8158], ["O", 0.3207, 0.9518, 0.7845], ["Y", 0.4362, 0.1155, 0.515], ["Ga", 0.8711, 0.0719, 0.3935], ["O", 0.3897, 0.0135, 0.3993], ["O", 0.7731, 0.5418, 0.3043], ["O", 0.1681, 0.0663, 0.6752], ["Ga", 0.3293, 0.1429, 0.4113], ["Y", 0.1181, 0.2189, 0.709], ["O", 0.2973, 0.5642, 0.8818], ["O", 0.0137, 0.7864, 0.6312], ["O", 0.919, 0.0348, 0.7453], ["Y", 0.9725, 0.4177, 0.7641], ["H", 0.4181, 0.199, 0.2064], ["H", 0.5645, 0.5707, 0.2211], ["H", 0.5049, 0.9458, 0.2055], ["H", 0.1742, 0.9241, 0.2208], ["H", 0.2213, 0.4996, 0.9057], ["H", 0.5132, 0.0924, 0.8723], ["H", 0.1213, 0.2474, 0.9263], ["H", 0.1623, 0.899, 0.914]]}, "structure_after_r2scan": {"lattice_angstrom": [[11.0, 0.0, 0.0], [-5.5, 9.526, 0.0], [0.0, 0.0, 24.117]], "sites_fractional": [["Mo", 0.1303, 0.6446, 0.0603], ["S", 0.7993, 0.3132, 0.9946], ["S", 0.7963, 0.3111, 0.1248], ["Mo", 0.2974, 0.9781, 0.0595], ["S", 0.9637, 0.6448, 0.9953], ["S", 0.9645, 0.6445, 0.1254], ["Mo", 0.1311, 0.1459, 0.061], ["S", 0.797, 0.8103, 0.9958], ["S", 0.7981, 0.8108, 0.126], ["Mo", 0.2975, 0.4795, 0.0602], ["S", 0.9624, 0.1431, 0.9969], ["S", 0.9637, 0.1446, 0.1261], ["Mo", 0.4647, 0.8123, 0.0596], ["S", 0.1287, 0.4765, 0.9961], ["S", 0.1303, 0.4784, 0.1255], ["Mo", 0.4643, 0.3117, 0.0605], ["S", 0.1297, 0.9795, 0.9958], ["S", 0.1315, 0.978, 0.1248], ["Mo", 0.6309, 0.6451, 0.0612], ["S", 0.2988, 0.3131, 0.9962], ["S", 0.298, 0.3143, 0.1251], ["Mo", 0.7981, 0.9769, 0.0609], ["S", 0.4657, 0.6455, 0.9955], ["S", 0.4631, 0.6471, 0.1252], ["Mo", 0.6323, 0.146, 0.0587], ["S", 0.2977, 0.8108, 0.9948], ["S", 0.2975, 0.8116, 0.1247], ["Mo", 0.7979, 0.4783, 0.0604], ["S", 0.4637, 0.1456, 0.9946], ["S", 0.4662, 0.1434, 0.1235], ["Mo", 0.9639, 0.8109, 0.0605], ["S", 0.6308, 0.4789, 0.9958], ["S", 0.6309, 0.4774, 0.1256], ["Mo", 0.9631, 0.3109, 0.0608], ["S", 0.633, 0.978, 0.9946], ["S", 0.6322, 0.98, 0.1236], ["O", 0.788, 0.6829, 0.5433], ["O", 0.5231, 0.9497, 0.2468], ["Y", 0.6386, 0.4997, 0.4894], ["O", 0.5071, 0.7394, 0.3457], ["O", 0.1017, 0.5356, 0.394], ["Ga", 0.7406, 0.378, 0.2966], ["O", 0.8079, 0.922, 0.6396], ["Y", 0.0585, 0.4126, 0.6204], ["Y", 0.0174, 0.4177, 0.4786], ["O", 0.6054, 0.1034, 0.7422], ["O", 0.282, 0.2161, 0.5555], ["Y", 0.3962, 0.0509, 0.2966], ["Y", 0.7553, 0.0527, 0.2836], ["O", 0.521, 0.2976, 0.4446], ["Y", 0.1319, 0.1932, 0.4958], ["O", 0.0293, 0.7428, 0.4744], ["Y", 0.9121, 0.5896, 0.3979], ["O", 0.5959, 0.3496, 0.5598], ["O", 0.0679, 0.6267, 0.8056], ["O", 0.4021, 0.6953, 0.6168], ["O", 0.8486, 0.2135, 0.8168], ["O", 0.591, 0.8581, 0.5479], ["Y", 0.0378, 0.9945, 0.3316], ["Y", 0.7638, 0.0572, 0.6927], ["O", 0.4, 0.091, 0.6106], ["O", 0.0646, 0.8074, 0.3619], ["Y", 0.2458, 0.8574, 0.4427], ["Y", 0.4076, 0.1115, 0.7016], ["Ga", 0.4799, 0.9075, 0.7619], ["O", 0.3823, 0.8998, 0.686], ["O", 0.2689, 0.159, 0.3402], ["O", 0.3107, 0.8246, 0.3191], ["O", 0.4908, 0.5407, 0.5427], ["O", 0.114, 0.6009, 0.2645], ["O", 0.1094, 0.2605, 0.8982], ["Y", 0.8941, 0.8418, 0.4734], ["O", 0.0633, 0.8578, 0.7601], ["O", 0.9955, 0.2619, 0.5475], ["O", 0.7785, 0.6924, 0.7612], ["O", 0.608, 0.1074, 0.4994], ["O", 0.4164, 0.2607, 0.7725], ["O", 0.8168, 0.276, 0.2614], ["Ga", 0.5618, 0.8665, 0.4052], ["O", 0.8146, 0.8895, 0.3048], ["O", 0.5996, 0.8442, 0.7295], ["Y", 0.3639, 0.6913, 0.2728], ["O", 0.1289, 0.5691, 0.5469], ["O", 0.577, 0.322, 0.6715], ["Y", 0.9218, 0.8547, 0.6993], ["O", 0.5522, 0.276, 0.3054], ["O", 0.5225, 0.5868, 0.2539], ["O", 0.1273, 0.5512, 0.6948], ["Y", 0.961, 0.6345, 0.5619], ["O", 0.3048, 0.8989, 0.5316], ["Y", 0.1649, 0.99, 0.592], ["O", 0.87, 0.2029, 0.4492], ["O", 0.4901, 0.5481, 0.7927], ["O", 0.1392, 0.3206, 0.7847], ["Y", 0.3909, 0.362, 0.2939], ["O", 0.869, 0.439, 0.6097], ["Y", 0.1708, 0.7584, 0.7208], ["Y", 0.6161, 0.4733, 0.7419], ["Y", 0.6416, 0.7724, 0.808], ["Y", 0.4349, 0.3795, 0.6111], ["O", 0.9535, 0.265, 0.69], ["O", 0.5215, 0.8828, 0.8394], ["O", 0.1404, 0.8309, 0.8876], ["Y", 0.6739, 0.6663, 0.3358], ["Y", 0.3599, 0.6388, 0.5286], ["Y", 0.2794, 0.7466, 0.8498], ["Y", 0.4575, 0.9217, 0.5997], ["O", 0.2473, 0.0693, 0.4601], ["O", 0.2318, 0.4306, 0.4699], ["O", 0.9588, 0.1673, 0.3302], ["O", 0.5576, 0.5695, 0.6676], ["O", 0.1436, 0.9144, 0.2629], ["O", 0.2552, 0.3928, 0.6539], ["O", 0.671, 0.0405, 0.366], ["Y", 0.6726, 0.2195, 0.4212], ["O", 0.8277, 0.4525, 0.4737], ["O", 0.2536, 0.4665, 0.3058], ["O", 0.3335, 0.1778, 0.2321], ["O", 0.7557, 0.654, 0.4188], ["O", 0.5506, 0.1523, 0.8569], ["Y", 0.3211, 0.5469, 0.3937], ["Ga", 0.6852, 0.3012, 0.6154], ["O", 0.2545, 0.1517, 0.8668], ["Y", 0.0213, 0.3979, 0.3141], ["Ga", 0.1233, 0.7505, 0.2998], ["O", 0.6811, 0.1248, 0.6151], ["O", 0.3951, 0.7558, 0.4442], ["O", 0.9979, 0.9949, 0.5381], ["Y", 0.3117, 0.3753, 0.838], ["O", 0.8478, 0.8776, 0.8534], ["O", 0.4708, 0.4761, 0.3694], ["O", 0.7274, 0.9073, 0.4419], ["Ga", 0.6922, 0.226, 0.801], ["Y", 0.6479, 0.7309, 0.5988], ["O", 0.3288, 0.7132, 0.7666], ["O", 0.0036, 0.0363, 0.4173], ["O", 0.7698, 0.4083, 0.7787], ["Y", 0.9598, 0.1033, 0.834], ["Y", 0.3788, 0.6085, 0.6988], ["O", 0.8308, 0.3728, 0.3624], ["Y", 0.9494, 0.742, 0.8263], ["Y", 0.7705, 0.0735, 0.5336], ["Ga", 0.369, 0.1164, 0.8259], ["O", 0.3354, 0.9572, 0.788], ["Y", 0.4359, 0.146, 0.5207], ["Ga", 0.8587, 0.0731, 0.3995], ["O", 0.4302, 0.0498, 0.3895], ["O", 0.7975, 0.5664, 0.307], ["O", 0.1814, 0.0681, 0.6753], ["Ga", 0.3664, 0.1763, 0.404], ["Y", 0.1222, 0.2144, 0.7078], ["O", 0.2849, 0.5532, 0.8796], ["O", 0.0373, 0.7804, 0.6356], ["O", 0.9275, 0.0333, 0.7456], ["Y", 0.9938, 0.419, 0.7661], ["H", 0.3924, 0.2097, 0.1998], ["H", 0.5766, 0.6028, 0.2206], ["H", 0.5382, 0.9735, 0.2079], ["H", 0.1493, 0.9344, 0.2236], ["H", 0.2089, 0.4877, 0.9031], ["H", 0.5416, 0.0577, 0.8608], ["H", 0.1514, 0.206, 0.9112], ["H", 0.1685, 0.9278, 0.8957]]}, "definitions": "The barrier for holes is the channel's valence edge less the insulator's, and that for electrons is the insulator's conduction edge less the channel's. By our own rule, the glass's valence edge passes over one filled level for every 20 anions, which in oxides usually puts it 0.2 to 0.7 eV under the highest, and with nitrogen can put it further. Its conduction edge passes over up to as many empty levels that are spread over fewer than ten atoms.", "run_times": ["r²SCAN and HSE06 on the channel in our DFT code, 2 runs (3 to 12 atoms): 8 to 30 s each on 16 vCPUs (AMD EPYC, Intel Xeon).", "melt, quench and vibrations of the glass with PET-MAD, 6 runs (100 atoms): 1,269 to 1,953 s each on 4 vCPUs (AMD EPYC).", "r²SCAN relaxation of the glass in our DFT code, 6 runs (100 atoms): 99 to 642 s each on 16 vCPUs (AMD EPYC, Intel Xeon).", "levels of the glass in our DFT code, once with HSE06 and twice with dielectric-dependent PBE0, 6 runs (100 atoms): 203 to 307 s each on 16 vCPUs (AMD EPYC).", "melt and quench of the film with PET-MAD, 16 runs (127 atoms): 789 to 1,970 s each on 4 vCPUs (AMD EPYC, Intel Xeon).", "relaxation of the sheet on the film with PET-MAD and D3, 16 runs (163 atoms): 282 to 699 s each on 4 vCPUs (AMD EPYC, Intel Xeon).", "r²SCAN+rVV10 relaxation of the stack in our DFT code, 16 runs (163 atoms): 71 to 140 s each on 16 vCPUs (AMD EPYC)."]}